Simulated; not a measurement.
{"material": "amorphous Ta₀.₉Sr₀.₁O₂.₃₅ on 4H-SiC", "family": "amorphous insulators on GaN and silicon carbide", "design": {"channel": "4H-SiC", "host": "Ta", "guest": "Sr", "share": 0.1, "nitrogen": 0}, "what": "one cell of amorphous Ta₀.₉Sr₀.₁O₂.₃₅", "formula": "Sr3Ta26O68", "method": "Quenched from the melt with the learned potential PET-MAD, which also gave the vibrations, and relaxed with its cell in r²SCAN (our DFT code). The gap with vibrations is from one snapshot, so its difference from the gap at rest is noisy. A gap is at Γ. It passes over one filled level for every 20 anions, and up to as many empty ones that are spread over fewer than ten atoms. The optical permittivity is from r²SCAN in VASP.", "check_against_measurements": {"summary": "Barriers for holes were compared with 18 photoemission values from three groups, mostly of simple oxides on GaN. A change of insulator within one group's values was 0.63 eV off, against 1.03 eV for predicting no change, but among the metal oxides alone it was hardly better than predicting no change. Barriers for electrons failed the same check (1.6 eV off, no better than no change), and oxynitrides, the interface's own dipole and the other properties are unchecked.", "properties": {"barrier for holes": {"bar": "missed, with an error in a change of 0.63 eV, where 0.5 was allowed and predicting no change gives 1.03", "least_change_taken_as_resolved": "0.65 eV"}}, "failed": {"barrier for electrons": "an error in a change of 1.63 eV, against a bar of 0.50 and 1.60 for predicting no change"}}, "known_limit": "Against 12 measured cases on GaN and SiC, ten of this method's conduction edges were within about 0.8 eV, as often high as low. MgO's was about 3 eV too low, and that of an oxide of Al and Ti 1.5 eV too high. So a change in the barrier for electrons between insulators was no better than predicting none.", "caveats": ["By our own rule, a cell is partly crystallised if its cations' strongest Bragg peak is over half a perfect crystal's. Glassy ones have 0.15 to 0.4 of it, and some lie between.", "The hybrid's gaps of these glasses can miss those of real films by about 2 eV either way. Silica's is 9.9 eV against a measured 8.9 (Afanas'ev and Stesmans, 2000), and MgO's barriers on GaN are 2.3 eV for holes and 0.1 for electrons, against a measured 1.2 and 2.8 (Supardan and colleagues, 2019)."], "quench_ps": 13.8, "partly_crystallised": false, "density_g_cm3": 7.108, "optical_permittivity_zz": 4.064, "gap_ev": {"r2scan": 3.955, "hse06": 5.026, "dielectric_dependent_pbe0": 5.755, "dielectric_dependent_pbe0_with_vibrations": 5.654}, "cations": {"Sr": {"anions_around": 6.333, "median_bond_angstrom": 2.578}, "Ta": {"anions_around": 5.731, "median_bond_angstrom": 1.972}}, "largest_force_left_ev_angstrom": 0.048, "structure_from_learned_potential": {"lattice_angstrom": [[11.289, 0.0, 0.0], [0.0, 11.289, 0.0], [0.0, 0.0, 11.289]], "sites_fractional": [["O", 0.0507, 0.6811, 0.0234], ["Ta", 0.1186, 0.1664, 0.394], ["O", 0.4783, 0.0228, 0.5346], ["O", 0.8769, 0.9728, 0.3736], ["Ta", 0.9205, 0.3604, 0.8014], ["O", 0.9767, 0.1673, 0.2773], ["O", 0.4828, 0.6147, 0.2405], ["O", 0.8285, 0.0953, 0.6921], ["O", 0.3384, 0.1455, 0.9361], ["O", 0.5793, 0.7914, 0.1019], ["O", 0.5854, 0.407, 0.1149], ["O", 0.9374, 0.9028, 0.6039], ["O", 0.8717, 0.6791, 0.2611], ["O", 0.3369, 0.143, 0.6967], ["Ta", 0.5429, 0.4614, 0.269], ["Ta", 0.0358, 0.1675, 0.9674], ["O", 0.276, 0.492, 0.6886], ["O", 0.0756, 0.5696, 0.8088], ["Ta", 0.437, 0.7736, 0.2], ["O", 0.6416, 0.7801, 0.8666], ["O", 0.8124, 0.6657, 0.7574], ["O", 0.8104, 0.8855, 0.14], ["Ta", 0.851, 0.036, 0.5338], ["Ta", 0.6982, 0.8576, 0.0049], ["Ta", 0.7422, 0.1149, 0.8345], ["O", 0.1161, 0.3258, 0.3137], ["O", 0.3628, 0.9235, 0.8848], ["O", 0.3445, 0.5477, 0.4614], ["O", 0.1959, 0.9281, 0.6938], ["O", 0.7357, 0.1076, 0.1914], ["O", 0.9818, 0.4155, 0.6586], ["O", 0.6426, 0.515, 0.8079], ["Ta", 0.4959, 0.1594, 0.6336], ["Ta", 0.744, 0.3383, 0.4281], ["O", 0.7022, 0.959, 0.5238], ["O", 0.4529, 0.6779, 0.7648], ["Ta", 0.665, 0.2524, 0.1205], ["O", 0.0756, 0.3002, 0.8495], ["O", 0.113, 0.8364, 0.4651], ["Ta", 0.9354, 0.6576, 0.8662], ["O", 0.8302, 0.3142, 0.1233], ["O", 0.5854, 0.9891, 0.979], ["O", 0.9518, 0.0661, 0.0637], ["O", 0.6704, 0.213, 0.9586], ["O", 0.1373, 0.4747, 0.4883], ["Ta", 0.4426, 0.0506, 0.0323], ["O", 0.2499, 0.4948, 0.24], ["O", 0.664, 0.5055, 0.3698], ["O", 0.0283, 0.7882, 0.801], ["O", 0.2417, 0.5185, 0.9853], ["Ta", 0.2588, 0.4116, 0.3872], ["Ta", 0.8796, 0.0331, 0.2189], ["Ta", 0.9739, 0.3471, 0.2065], ["O", 0.7479, 0.4396, 0.5659], ["O", 0.6471, 0.7473, 0.5927], ["O", 0.532, 0.5336, 0.6138], ["O", 0.3124, 0.7089, 0.103], ["Sr", 0.3012, 0.3542, 0.8571], ["Ta", 0.1596, 0.8595, 0.315], ["O", 0.3891, 0.9382, 0.1372], ["Ta", 0.0735, 0.8177, 0.6379], ["O", 0.0052, 0.6612, 0.5892], ["Ta", 0.271, 0.0295, 0.805], ["Ta", 0.3781, 0.6193, 0.6051], ["O", 0.4228, 0.3731, 0.3397], ["Ta", 0.1108, 0.5361, 0.6433], ["Ta", 0.623, 0.4005, 0.6851], ["O", 0.7887, 0.9747, 0.9031], ["Sr", 0.8165, 0.6373, 0.47], ["Ta", 0.6225, 0.6709, 0.7449], ["Ta", 0.5542, 0.871, 0.5002], ["O", 0.2524, 0.2497, 0.4593], ["O", 0.4227, 0.7728, 0.5471], ["O", 0.7565, 0.31, 0.7564], ["O", 0.8891, 0.4855, 0.8991], ["Ta", 0.1788, 0.5841, 0.1187], ["O", 0.5474, 0.8374, 0.3427], ["O", 0.8392, 0.7316, 0.9961], ["Ta", 0.9451, 0.7583, 0.1474], ["O", 0.8887, 0.2032, 0.8884], ["O", 0.8029, 0.191, 0.4709], ["O", 0.5948, 0.0909, 0.7432], ["O", 0.5068, 0.1691, 0.1262], ["Sr", 0.2634, 0.7167, 0.8742], ["O", 0.5875, 0.2729, 0.5461], ["O", 0.0214, 0.905, 0.2063], ["O", 0.1292, 0.052, 0.8909], ["O", 0.1851, 0.0319, 0.3233], ["O", 0.2161, 0.6941, 0.6455], ["O", 0.3158, 0.8107, 0.3182], ["O", 0.881, 0.3915, 0.3488], ["O", 0.0305, 0.4904, 0.1537], ["O", 0.4932, 0.3099, 0.7432], ["O", 0.6442, 0.296, 0.298], ["O", 0.0835, 0.2665, 0.0882], ["O", 0.0251, 0.1154, 0.5152], ["O", 0.1081, 0.7135, 0.2348]]}, "structure_after_r2scan": {"lattice_angstrom": [[10.831, -0.156, -0.214], [-0.156, 11.373, 0.066], [-0.214, 0.066, 11.492]], "sites_fractional": [["O", 0.052, 0.6834, 0.0216], ["Ta", 0.1311, 0.164, 0.3957], ["O", 0.4629, 0.0228, 0.5446], ["O", 0.8688, 0.9835, 0.3663], ["Ta", 0.9512, 0.3755, 0.8166], ["O", 0.9845, 0.1683, 0.2766], ["O", 0.4929, 0.6102, 0.2333], ["O", 0.8464, 0.0956, 0.6886], ["O", 0.2632, 0.1383, 0.97], ["O", 0.5821, 0.8016, 0.1117], ["O", 0.5823, 0.4041, 0.0976], ["O", 0.9298, 0.8918, 0.5958], ["O", 0.8558, 0.6835, 0.2531], ["O", 0.3336, 0.1443, 0.7171], ["Ta", 0.547, 0.452, 0.2499], ["Ta", 0.0796, 0.1708, 0.9742], ["O", 0.2687, 0.4792, 0.6877], ["O", 0.0503, 0.5396, 0.7996], ["Ta", 0.4485, 0.7702, 0.2119], ["O", 0.6228, 0.7777, 0.8731], ["O", 0.8085, 0.6736, 0.7654], ["O", 0.8152, 0.8919, 0.127], ["Ta", 0.8555, 0.039, 0.5299], ["Ta", 0.6879, 0.8693, 0.9971], ["Ta", 0.7662, 0.134, 0.8254], ["O", 0.1302, 0.3228, 0.3154], ["O", 0.3241, 0.9353, 0.9007], ["O", 0.3718, 0.5236, 0.4775], ["O", 0.1974, 0.9116, 0.6801], ["O", 0.7371, 0.1042, 0.1691], ["O", 0.9934, 0.383, 0.6568], ["O", 0.6482, 0.5101, 0.8101], ["Ta", 0.4892, 0.1669, 0.6314], ["Ta", 0.7456, 0.3374, 0.4235], ["O", 0.6962, 0.9695, 0.5237], ["O", 0.4425, 0.6566, 0.7719], ["Ta", 0.6612, 0.2477, 0.1044], ["O", 0.1085, 0.3152, 0.8668], ["O", 0.1097, 0.82, 0.4652], ["Ta", 0.9342, 0.6479, 0.8808], ["O", 0.8298, 0.3178, 0.1218], ["O", 0.5567, 0.9833, 0.9787], ["O", 0.9891, 0.0688, 0.0674], ["O", 0.6731, 0.2149, 0.9474], ["O", 0.1361, 0.4802, 0.4776], ["Ta", 0.411, 0.0405, 0.0345], ["O", 0.2525, 0.5139, 0.2567], ["O", 0.6653, 0.4972, 0.3634], ["O", 0.0404, 0.7649, 0.7972], ["O", 0.2463, 0.5239, 0.9968], ["Ta", 0.2725, 0.4112, 0.3916], ["Ta", 0.8881, 0.0353, 0.2114], ["Ta", 0.9792, 0.3497, 0.2053], ["O", 0.7571, 0.4407, 0.5589], ["O", 0.643, 0.7675, 0.6104], ["O", 0.5554, 0.5537, 0.6181], ["O", 0.3149, 0.7179, 0.108], ["Sr", 0.3288, 0.3689, 0.8711], ["Ta", 0.163, 0.8564, 0.3228], ["O", 0.3902, 0.9411, 0.1557], ["Ta", 0.0616, 0.7964, 0.6325], ["O", 0.9857, 0.6449, 0.5847], ["Ta", 0.236, 0.026, 0.7892], ["Ta", 0.3754, 0.6144, 0.6166], ["O", 0.4175, 0.3636, 0.3094], ["Ta", 0.1014, 0.5173, 0.6291], ["Ta", 0.6379, 0.4054, 0.6808], ["O", 0.7772, 0.9901, 0.9038], ["Sr", 0.7883, 0.6535, 0.4571], ["Ta", 0.6286, 0.6681, 0.7502], ["Ta", 0.544, 0.8751, 0.5111], ["O", 0.2695, 0.251, 0.47], ["O", 0.4111, 0.7675, 0.5546], ["O", 0.7743, 0.3189, 0.7571], ["O", 0.8819, 0.4874, 0.9181], ["Ta", 0.1829, 0.5888, 0.1266], ["O", 0.5561, 0.8268, 0.3592], ["O", 0.8325, 0.735, 0.9934], ["Ta", 0.9394, 0.7592, 0.1454], ["O", 0.9136, 0.217, 0.8969], ["O", 0.8027, 0.1912, 0.4725], ["O", 0.6048, 0.1096, 0.7353], ["O", 0.4906, 0.174, 0.0998], ["Sr", 0.2646, 0.7191, 0.8817], ["O", 0.5845, 0.2773, 0.5411], ["O", 0.0209, 0.9046, 0.2146], ["O", 0.0816, 0.0638, 0.8323], ["O", 0.1968, 0.0283, 0.3351], ["O", 0.2084, 0.6779, 0.6442], ["O", 0.3219, 0.8025, 0.3261], ["O", 0.8889, 0.3836, 0.3487], ["O", 0.0261, 0.4999, 0.1592], ["O", 0.4937, 0.3201, 0.7296], ["O", 0.6475, 0.2941, 0.2841], ["O", 0.0887, 0.2822, 0.0936], ["O", 0.0356, 0.1108, 0.5132], ["O", 0.1064, 0.7175, 0.2312]]}, "run_times": ["r²SCAN and HSE06 on the channel's crystal in our DFT code (8 atoms): 8 s on 16 vCPUs (Intel Xeon).", "melt, quench and vibrations of the glass with PET-MAD, 6 runs (97 atoms): 2,061 to 2,220 s each on 4 vCPUs (AMD EPYC).", "r²SCAN relaxation of the glass in our DFT code, 6 runs (97 atoms): 237 to 556 s each on 16 vCPUs (AMD EPYC, Intel Xeon).", "levels of the glass in our DFT code, once with HSE06 and twice with dielectric-dependent PBE0, 6 runs (97 atoms): 220 to 418 s each on 16 vCPUs (AMD EPYC, Intel Xeon).", "melt and quench of the insulator on the channel with PET-MAD, 10 runs (277 atoms): 1,238 to 3,341 s each on 16 vCPUs (AMD EPYC).", "r²SCAN relaxation of the stack in our DFT code, 10 runs (373 atoms): 263 to 533 s each on 16 vCPUs (AMD EPYC, Intel Xeon)."]}